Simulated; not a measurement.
{"series": "Ions by the loss of H from InH₃₋ₙClₙ, in the gas", "what_changes": "the number of H ligands that Cl replaces, n", "about": "These values are gathered from the members' own records, and the series may have further members that aren't given here. A pair of members is compared in the methods that have both. The methods disagree on it if two put it in opposite orders, each by more than any stated margin, and it's otherwise too close to tell if one is within that margin. Signs are counted likewise. A percentage is null where the mean size is within the margin. Agreement between methods doesn't show that they're right.", "quantities": [{"quantity": "the threshold at 0 K of dissociative attachment, with the electron on what is lost, in eV", "methods_and_checks": ["A threshold is the least energy that an electron has to bring for the parts at rest, with no barrier or resonance calculated, and a negative one means that the step gives out energy. Single points in PySCF, in a triple-zeta basis with diffuse functions (quadruple zeta for CCSD(T)), on ωB97X-D3(BJ) structures, with a shared spin–orbit shift and, unless the value is vertical, zero-point energy. A member may never have been made. Each ion has the lowest form that any start reached. Other isomers weren't searched for, and may lie lower. Thresholds of attachment aren't checked against measurements."], "members": [{"member": "e⁻ + InH3 → InH2 + H⁻", "ωB97M-V": 2.3, "PBE0-D3(BJ)": 2.33, "r²SCAN-D4": 2.25, "B2GP-PLYP-D3(BJ)": 2.44, "CCSD(T)": 2.32}, {"member": "e⁻ + InH2Cl → InHCl + H⁻", "ωB97M-V": 2.2, "PBE0-D3(BJ)": 2.21, "r²SCAN-D4": 2.11, "B2GP-PLYP-D3(BJ)": 2.31, "CCSD(T)": 2.21}, {"member": "e⁻ + InHCl2 → InCl2 + H⁻", "ωB97M-V": 2.13, "PBE0-D3(BJ)": 2.13, "r²SCAN-D4": 2.05, "B2GP-PLYP-D3(BJ)": 2.23, "CCSD(T)": 2.16}], "agreement": {"margin": 0.05, "all methods": {"on_each_member's_sign": {"agree": 3, "disagree": 0}, "on_each_pair's_order": {"agree": 2, "disagree": 0, "too_close_to_tell": 1}}, "PBE0-D3(BJ) against ωB97M-V": {"on_each_member's_sign": {"agree": 3, "disagree": 0}, "on_each_pair's_order": {"agree": 3, "disagree": 0}, "mean_difference": 0.0133, "mean_absolute_difference_as_percent_of_the_mean_size": 0.6, "mean_absolute_difference_in_changes_between_members_as_percent_of_their_mean_size": 17.6}, "r²SCAN-D4 against ωB97M-V": {"on_each_member's_sign": {"agree": 3, "disagree": 0}, "on_each_pair's_order": {"agree": 3, "disagree": 0}, "mean_difference": -0.0733, "mean_absolute_difference_as_percent_of_the_mean_size": 3.3, "mean_absolute_difference_in_changes_between_members_as_percent_of_their_mean_size": 23.5}, "B2GP-PLYP-D3(BJ) against ωB97M-V": {"on_each_member's_sign": {"agree": 3, "disagree": 0}, "on_each_pair's_order": {"agree": 3, "disagree": 0}, "mean_difference": 0.117, "mean_absolute_difference_as_percent_of_the_mean_size": 5.3, "mean_absolute_difference_in_changes_between_members_as_percent_of_their_mean_size": 23.5}, "CCSD(T) against ωB97M-V": {"on_each_member's_sign": {"agree": 3, "disagree": 0}, "on_each_pair's_order": {"agree": 2, "disagree": 0, "too_close_to_tell": 1}, "mean_difference": 0.02, "mean_absolute_difference_as_percent_of_the_mean_size": 0.9, "mean_absolute_difference_in_changes_between_members_as_percent_of_their_mean_size": 11.8}}}, {"quantity": "the threshold at 0 K of dissociative ionisation, in eV", "methods_and_checks": ["A threshold is the least energy that an electron has to bring for the parts at rest, with no barrier or resonance calculated, and a negative one means that the step gives out energy. Single points in PySCF, in a triple-zeta basis with diffuse functions (quadruple zeta for CCSD(T)), on ωB97X-D3(BJ) structures, with a shared spin–orbit shift and, unless the value is vertical, zero-point energy. A member may never have been made. Each ion has the lowest form that any start reached. Other isomers weren't searched for, and may lie lower. The check that follows covers only the members that are marked as within it. On 16 measured thresholds of dissociative ionisation (of halomethanes, three hydrides and three carbonyls), ωB97M-V is off by a mean of 0.25 eV (2.1%), which passes the limit of 3% that was set beforehand, as do its trends."], "members": [{"member": "e⁻ + InH3 → InH2⁺ + H + 2 e⁻", "ωB97M-V": 9.72, "PBE0-D3(BJ)": 9.62, "r²SCAN-D4": 9.72, "B2GP-PLYP-D3(BJ)": 9.6, "CCSD(T)": 9.72}, {"member": "e⁻ + InH2Cl → InHCl⁺ + H + 2 e⁻", "ωB97M-V": 10.31, "PBE0-D3(BJ)": 10.2, "r²SCAN-D4": 10.3, "B2GP-PLYP-D3(BJ)": 10.2, "CCSD(T)": 10.32}, {"member": "e⁻ + InHCl2 → InCl2⁺ + H + 2 e⁻", "ωB97M-V": 10.98, "PBE0-D3(BJ)": 10.85, "r²SCAN-D4": 10.97, "B2GP-PLYP-D3(BJ)": 10.87, "CCSD(T)": 11.0}], "agreement": {"margin": 0.05, "all methods": {"on_each_member's_sign": {"agree": 3, "disagree": 0}, "on_each_pair's_order": {"agree": 3, "disagree": 0}}, "PBE0-D3(BJ) against ωB97M-V": {"on_each_member's_sign": {"agree": 3, "disagree": 0}, "on_each_pair's_order": {"agree": 3, "disagree": 0}, "mean_difference": -0.113, "mean_absolute_difference_as_percent_of_the_mean_size": 1.1, "mean_absolute_difference_in_changes_between_members_as_percent_of_their_mean_size": 2.4}, "r²SCAN-D4 against ωB97M-V": {"on_each_member's_sign": {"agree": 3, "disagree": 0}, "on_each_pair's_order": {"agree": 3, "disagree": 0}, "mean_difference": -0.00667, "mean_absolute_difference_as_percent_of_the_mean_size": 0.1, "mean_absolute_difference_in_changes_between_members_as_percent_of_their_mean_size": 0.8}, "B2GP-PLYP-D3(BJ) against ωB97M-V": {"on_each_member's_sign": {"agree": 3, "disagree": 0}, "on_each_pair's_order": {"agree": 3, "disagree": 0}, "mean_difference": -0.113, "mean_absolute_difference_as_percent_of_the_mean_size": 1.1, "mean_absolute_difference_in_changes_between_members_as_percent_of_their_mean_size": 0.8}, "CCSD(T) against ωB97M-V": {"on_each_member's_sign": {"agree": 3, "disagree": 0}, "on_each_pair's_order": {"agree": 3, "disagree": 0}, "mean_difference": 0.01, "mean_absolute_difference_as_percent_of_the_mean_size": 0.1, "mean_absolute_difference_in_changes_between_members_as_percent_of_their_mean_size": 1.6}}}, {"quantity": "the threshold at 0 K of dissociative attachment, with the electron on what remains, in eV", "methods_and_checks": ["A threshold is the least energy that an electron has to bring for the parts at rest, with no barrier or resonance calculated, and a negative one means that the step gives out energy. Single points in PySCF, in a triple-zeta basis with diffuse functions (quadruple zeta for CCSD(T)), on ωB97X-D3(BJ) structures, with a shared spin–orbit shift and, unless the value is vertical, zero-point energy. A member may never have been made. Each ion has the lowest form that any start reached. Other isomers weren't searched for, and may lie lower. Thresholds of attachment aren't checked against measurements."], "members": [{"member": "e⁻ + InH3 → InH2⁻ + H", "ωB97M-V": 1.71, "PBE0-D3(BJ)": 1.59, "r²SCAN-D4": 1.62, "B2GP-PLYP-D3(BJ)": 1.63, "CCSD(T)": 1.63}, {"member": "e⁻ + InH2Cl → InHCl⁻ + H", "ωB97M-V": 0.77, "PBE0-D3(BJ)": 0.68, "r²SCAN-D4": 0.71, "B2GP-PLYP-D3(BJ)": 0.65, "CCSD(T)": 0.7}, {"member": "e⁻ + InHCl2 → InCl2⁻ + H", "ωB97M-V": -0.42, "PBE0-D3(BJ)": -0.5, "r²SCAN-D4": -0.47, "B2GP-PLYP-D3(BJ)": -0.6, "CCSD(T)": -0.48}], "agreement": {"margin": 0.05, "all methods": {"on_each_member's_sign": {"agree": 3, "disagree": 0}, "on_each_pair's_order": {"agree": 3, "disagree": 0}}, "PBE0-D3(BJ) against ωB97M-V": {"on_each_member's_sign": {"agree": 3, "disagree": 0}, "on_each_pair's_order": {"agree": 3, "disagree": 0}, "mean_difference": -0.0967, "mean_absolute_difference_as_percent_of_the_mean_size": 10.0, "mean_absolute_difference_in_changes_between_members_as_percent_of_their_mean_size": 1.9}, "r²SCAN-D4 against ωB97M-V": {"on_each_member's_sign": {"agree": 3, "disagree": 0}, "on_each_pair's_order": {"agree": 3, "disagree": 0}, "mean_difference": -0.0667, "mean_absolute_difference_as_percent_of_the_mean_size": 6.9, "mean_absolute_difference_in_changes_between_members_as_percent_of_their_mean_size": 1.9}, "B2GP-PLYP-D3(BJ) against ωB97M-V": {"on_each_member's_sign": {"agree": 3, "disagree": 0}, "on_each_pair's_order": {"agree": 3, "disagree": 0}, "mean_difference": -0.127, "mean_absolute_difference_as_percent_of_the_mean_size": 13.1, "mean_absolute_difference_in_changes_between_members_as_percent_of_their_mean_size": 4.7}, "CCSD(T) against ωB97M-V": {"on_each_member's_sign": {"agree": 3, "disagree": 0}, "on_each_pair's_order": {"agree": 3, "disagree": 0}, "mean_difference": -0.07, "mean_absolute_difference_as_percent_of_the_mean_size": 7.2, "mean_absolute_difference_in_changes_between_members_as_percent_of_their_mean_size": 0.9}}}]}